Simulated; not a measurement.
{"formula": "InOF", "space_group": "Fddd", "property": "Raman spectrum", "method": {"name": "harmonic modes at Γ, from force constants, Born charges and Raman tensors by perturbation theory in r²SCAN, with Placzek's formula for a powder's areas at 532 nm and 300 K, off resonance", "program": "The DFT code, with our own scripts for the modes, their symmetries and their areas", "known_error": "In our tests on 40 insulators, half of 110 measured Raman lines were met within 1.4%, and nine in ten within 7%; the line of largest area was the one that is measured strongest in 8 of 10 crystals (whose spectra we took from memory), and no efficiency was set against a measured one."}, "notes": ["Strongest means of largest area. Widths aren't calculated, and a narrow line may stand taller.", "Only a few kinds of bond are examined in naming a mode's motion, so it may also stretch others.", "The remaining notes are on the crystal's structure and ground state.", "The gap of an oxide of Zn, Cd, In or tetravalent Sn in r²SCAN is often half the real one."], "caution": "Some of these results are doubtful; see the notes after them.", "structure": {"origin_choice": 2, "cell": {"a": 7.06, "b": 8.392, "c": 10.224}, "sites": [["In", "16f", 0.125, 0.4246, 0.125], ["O", "16g", 0.125, 0.125, 0.4884], ["F", "16c", 0, 0, 0]], "relaxed_in": "r²SCAN", "starting_structure": "a measured one from the Crystallography Open Database"}, "values": {"lines_allowed_by_symmetry": 12, "strongest_line_cm-1": 277, "strongest_line_percent_of_area": 36, "strongest_line_efficiency_1e-9_per_cm_per_sr": 15, "total_efficiency_1e-9_per_cm_per_sr": 40, "lines": [{"frequency_cm-1": 129, "symmetry": "B3g", "area_percent_of_strongest": 3, "kinetic_energy_and_motion": "In 98%"}, {"frequency_cm-1": 187, "symmetry": "B2g", "area_percent_of_strongest": 1, "kinetic_energy_and_motion": "In 98%"}, {"frequency_cm-1": 189, "symmetry": "B3g", "area_percent_of_strongest": "<1", "kinetic_energy_and_motion": "In 97%"}, {"frequency_cm-1": 192, "symmetry": "B1g", "area_percent_of_strongest": 1, "kinetic_energy_and_motion": "In 100%"}, {"frequency_cm-1": 209, "symmetry": "Ag", "area_percent_of_strongest": 65, "kinetic_energy_and_motion": "In 99%"}, {"frequency_cm-1": 277, "symmetry": "B1g", "area_percent_of_strongest": 100, "kinetic_energy_and_motion": "In 100%"}, {"frequency_cm-1": 373, "symmetry": "B3g", "area_percent_of_strongest": 35, "kinetic_energy_and_motion": "O 99%; stretches In–O"}, {"frequency_cm-1": 388, "symmetry": "B2g", "area_percent_of_strongest": 23, "kinetic_energy_and_motion": "O 98%; stretches In–O"}, {"frequency_cm-1": 401, "symmetry": "B1g", "area_percent_of_strongest": 2, "kinetic_energy_and_motion": "O 99%; stretches In–O"}, {"frequency_cm-1": 492, "symmetry": "Ag", "area_percent_of_strongest": 19, "kinetic_energy_and_motion": "O 99%; stretches In–O"}, {"frequency_cm-1": 610, "symmetry": "B3g", "area_percent_of_strongest": 2, "kinetic_energy_and_motion": "O 97%; stretches In–O"}, {"frequency_cm-1": 612, "symmetry": "B2g", "area_percent_of_strongest": 22, "kinetic_energy_and_motion": "O 100%; stretches In–O"}], "optical_modes_by_where_symmetry_allows_them": {"Raman": "2Ag + 3B1g + 3B2g + 4B3g", "infrared": "5B1u + 5B2u + 6B3u", "neither Raman nor infrared": "5Au"}, "mean_electronic_permittivity": 3.47}, "ground_state": {"method": "r²SCAN", "program": "dft", "energy_above_hull_meV_per_atom": 0, "magnetic_order": "none"}, "notes_on_the_results": {"notes": ["The line at 209 cm⁻¹ is 65% as strong as the strongest, so the calculation's error could make them change places.", "In the vibration at 277 cm⁻¹, with the largest move of an atom taken as 0.1 Å, the first-order changes of length include −0.04 to +0.04 Å for In–F (2.14 Å long) and −0.08 to +0.08 Å for In–O (2.15 to 2.19 Å long).", "With a least direct gap of only 2.14 eV in r²SCAN, the Raman strengths are rough, and in our test a gap of 1.2 eV gave ZnO the wrong strongest line. They grow fast as a gap narrows, so any error in the gap shows in them, and a laser of 2.33 eV that is near the real gap, or above it, gives other strengths, by resonance.", "The lowest frequency is too near zero to tell whether the crystal would distort, since for such a vibration a real one under 29 cm⁻¹ can't be told from an imaginary one.", "An imaginary mode, B3u at 25i cm⁻¹, isn't Raman-active, and so isn't among the lines.", "Its harmonic spectrum, by frozen waves, has a mode of 25i cm⁻¹ at Γ, so the crystal may distort at 0 K, and all of this is for the undistorted structure."]}, "run_times": {"this_property": ["r²SCAN DFPT Γ-point phonons, permittivity and Born charges with their ground state (12 atoms, 96 k-points, further k-points of its own for the field's response): 33 s on 16 vCPUs (AMD EPYC).", "r²SCAN DFPT Raman tensors and χ⁽²⁾ with their ground state (12 atoms, 5×5×5 k-mesh, 6×6×6 k-mesh for the density and further k-points of its own for the field's response): 1.9 min on 16 vCPUs (AMD EPYC).", "Together these used 39 vCPU-minutes."]}}